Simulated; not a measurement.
{"property": "how strain changes a point defect's energies", "host": "C54 TiSi2", "formula": "TiSi2", "defect": "Ge on a site of Si", "symbol": "Ge_Si", "method": "Plane-wave PAW DFT, in a supercell of 96 sites with 4×4×4 k-points, Methfessel–Paxton smearing of 0.2 eV and the defect's own symmetry, at 0 K and without vibrations, dispersion or spin–orbit coupling. It started on that site and was rattled and relaxed, and no other site was searched. PBEsol relaxed the atoms to 0.005 eV/Å without strain, and to 0.01 at each strain of the series. r²SCAN and RPBE each moved the atoms again, without strain. Each method has its own lattice and elastic constants, and its cutoff's middle is 390 eV in PBEsol, 450 eV in r²SCAN and 390 eV in RPBE. Each relaxed cell was searched for lower electronic states of that symmetry. A strained one starts from the unstrained structure and magnetic order, so another form may come lower under strain. Dipoles come from the stress less the perfect supercell's, averaged over the defect's own symmetry.", "known_error": "On about 4×4×4 k-points the main method (PBEsol, or RPBE in Fe, Co and Ni) missed 63 measured volumes of solutes and vacancies in elemental metals by just over 25% of their mean size on average, with every clear sign right, which narrowly fails a mark that was set beforehand. It was worst in iron and for both vacancies that were checked, whose contractions came out about twice the measured ones. No compound was checked. The series' departures from straight lines depend on the k-mesh, and are unsure.", "definitions": "Strain and stress are positive in tension. The conventional cell's a lies along x and its b in the plane of x and y, and tensors are listed as xx, yy, zz, yz, xz and xy. The elastic dipole is minus the formation energy's slope in the strain, with the atoms' chemical potentials fixed. The relaxation volume is that energy's slope in the pressure, where 1 Å³ is 6.24 meV/GPa. It's the crystal's change of volume at a fixed number of sites. An atom's listed neighbours are only its nearest, and may leave out bonds that are over about a tenth longer. Under biaxial strain the crystal is a film on the named plane with a free face, and under uniaxial stress a bar along the named direction with free sides, both by linear elasticity.", "notes": ["In this host the slopes under biaxial strain or uniaxial stress may depend on the k-mesh. In three of eight repeats on a finer k-mesh in non-cubic metals, a single defect's slope under biaxial strain or uniaxial stress moved by 12 to 17%, while its volume held."], "host_crystal": {"space_group": "Fddd", "a_b_c_Å": {"PBEsol": [4.761, 8.179, 8.499], "r²SCAN": [4.779, 8.228, 8.52], "RPBE": [4.836, 8.321, 8.611]}, "volume_per_atom_Å3": {"PBEsol": 13.79, "r²SCAN": 13.96, "RPBE": 14.44}, "bulk_modulus_GPa": {"PBEsol": 151, "r²SCAN": 147, "RPBE": 133}, "elastic_constants_in_PBEsol_GPa": {"C11": 336, "C12": 31, "C13": 87, "C22": 338, "C23": 27, "C33": 428, "C44": 76, "C55": 111, "C66": 124}}, "structure_in_PBEsol": {"point_group_within_0.04_Å": "2", "in_words": "One Ge has 2 Ti at 2.55 Å, 2 Si at 2.56 Å, 3 Si at 2.72 to 2.79 Å and 3 Ti at 2.75 to 2.76 Å, and lies on a site of Si, which in the perfect crystal has 10 neighbours at a mean 2.65 Å.", "nearest_atoms_Å": ["Ge 0.00 0.00 0.00", "Ti -1.20 -0.70 2.14", "Ti 1.20 -0.70 -2.14", "Si -1.22 0.66 -2.16", "Si 1.22 0.66 2.16", "Si 0.00 2.72 0.00", "Ti -2.39 1.35 0.00", "Ti 2.39 1.35 0.00", "Ti 0.00 -2.76 0.00", "Si -2.40 -1.42 0.01", "Si 2.40 -1.42 -0.01"]}, "Bader_charges_and_volumes_in_PBEsol": "Ge -0.59 e and 16.4 Å³; the perfect host's Si -0.54 e and 15.6 Å³; the perfect host's Ti +1.08 e and 10.2 Å³", "elastic_dipole_eV": {"PBEsol": [2.6, 2.2, 2.3, 0.0, 0.0, 0.0], "r²SCAN": [2.7, 2.4, 2.4, 0.0, 0.0, 0.0], "RPBE": [2.8, 2.4, 2.5, 0.0, 0.1, 0.0]}, "relaxation_volume_Å3": {"PBEsol": 2.5, "r²SCAN": 2.8, "RPBE": 3.0}, "slopes_of_the_formation_energy": {"meV_per_%_of_biaxial_strain": {"(0 0 1)": {"PBEsol": -42, "r²SCAN": -45, "RPBE": -44}}, "meV_per_%_of_strain_under_uniaxial_stress": {"[1 0 0]": {"PBEsol": -20, "r²SCAN": -21, "RPBE": -21}}}, "agreement_of_the_methods": "Each of the defect's volumes and slopes has 3 methods. Of the 3 that aren't close to zero, they agree on every sign, and their range is a median 8% of the largest size.", "series_in_PBEsol": {"hydrostatic_pressure": {"volume_change_%": [-1.5, 0.0, 1.5], "pressure_GPa": [2.35, 0.0, -2.19], "defect": {"change_in_formation_energy_meV": [36, 0, -35], "mean_distance_from_Ge_to_its_5_nearest_Ti_Å": [2.656, 2.67, 2.684]}}, "biaxial_strain_on_(0 0 1)": {"strain_%": [-2.0, -1.0, 0.0, 1.0, 2.0], "stress_GPa": [-7.89, -3.73, 0.0, 3.33, 6.28], "volume_change_per_unit_strain": 1.73, "defect": {"change_in_formation_energy_meV": [87, 43, 0, -41, -80], "mean_distance_from_Ge_to_its_5_nearest_Ti_Å": [2.634, 2.652, 2.67, 2.688, 2.707]}}, "uniaxial_stress_along_[1 0 0]": {"strain_%": [-1.0, 0.0, 1.0], "stress_GPa": [-3.27, 0.0, 3.06], "volume_change_per_unit_strain": 0.73, "defect": {"change_in_formation_energy_meV": [20, 0, -19], "mean_distance_from_Ge_to_its_5_nearest_Ti_Å": [2.661, 2.67, 2.679]}}}, "run_times": ["PBEsol relaxation, in the DFT code (96 atoms): 11 s on 32 vCPUs (AMD EPYC).", "PBEsol relaxation and search for lower states of the perfect supercell, in the DFT code (96 atoms): 91 s on 32 vCPUs (AMD EPYC).", "PBEsol relaxation and search for lower states, in the DFT code (96 atoms): 142 s on 32 vCPUs (AMD EPYC).", "PBEsol relaxations and searches for lower states under strain of the perfect supercell, in the DFT code, 3 runs (96 atoms): 197 to 378 s each on 32 vCPUs (AMD EPYC).", "PBEsol relaxations and searches for lower states under strain, in the DFT code, 3 runs (96 atoms): 281 to 532 s each on 32 vCPUs (AMD EPYC).", "r²SCAN relaxation and search for lower states of the perfect supercell, in the DFT code (96 atoms): 160 s on 32 vCPUs (AMD EPYC).", "r²SCAN relaxation and search for lower states, in the DFT code (96 atoms): 216 s on 32 vCPUs (AMD EPYC).", "RPBE relaxation and search for lower states of the perfect supercell, in the DFT code (96 atoms): 89 s on 32 vCPUs (AMD EPYC).", "RPBE relaxation and search for lower states, in the DFT code (96 atoms): 207 s on 32 vCPUs (AMD EPYC)."]}